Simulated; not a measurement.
{"formula": "CrSbSe4", "space_group": "C2/m", "property": "magnetic ground state among collinear orders", "method": {"name": "r²SCAN+rVV10", "program": "dft", "known_error": "On metals of V to Ni other than oxides and halides in our tests, it told rightly whether a magnet has a net moment or is an antiferromagnet in 82 of 96, made strong magnets' net moments 14% too large on average, and gave moments to 13 of 22 that have no magnetic order. Its competing phases and elements may have used one too. Put on one zero, their energies agreed within 0.13 meV per atom in nine of ten, but about one magnetic run in fifty ended in another state."}, "notes": ["The moments are spins alone, and a site's is that within a sphere whose radius is about 0.4 of its atom's shortest bond.", "A label such as Se1 counts that element's sites, in the structure's order.", "The values with spin–orbit coupling rest on a further run, with no atom moved and the spins started along c. All the others leave it out.", "Without a U, r²SCAN+rVV10 can turn an insulating sulfide or selenide with moments into a metal, as r²SCAN did GaV₄S₈ in our tests, though most such metals had no gap in HSE06 either.", "r²SCAN+rVV10 can give a metal moments that are too large, or that the real one lacks, and can choose the wrong order."], "caution": "Some of these results are doubtful; see the notes after them.", "values": {"magnetic_order": "antiferromagnetic", "kind_of_order_is_decided_in_this_method": false, "net_moment_μB_per_formula_unit": 0.0, "site_moments_μB": {"Cr": [2.81, -2.81], "Se1": [0.06, -0.06, 0.03, -0.03], "Se2": [0.12, -0.12]}, "with_spin_orbit": {"sizes_of_spin_moments_μB": {"Cr": 2.81}}, "without_it_on_the_same_k_points": {"sizes_of_spin_moments_μB": {"Cr": 2.81}}, "list_of_orders": [{"order": "parallel spins", "energy_meV_per_magnetic_atom": 0}, {"order": "the ground state's order (spins opposed in none of the Cr–Cr pairs at 3.72 Å, none at 6.32 Å and half at 6.46 Å)", "energy_meV_per_magnetic_atom": 0.3}, {"order": "spins opposed in none of the Cr–Cr pairs at 3.72 Å, all at 6.32 Å and none at 6.46 Å", "energy_meV_per_magnetic_atom": 1.8}, {"order": "spins opposed in none of the Cr–Cr pairs at 3.72 Å, none at 6.32 Å and all at 6.46 Å", "energy_meV_per_magnetic_atom": 18.2}, {"order": "spins opposed in all of the Cr–Cr pairs at 3.72 Å, half at 6.32 Å and all at 6.46 Å", "energy_meV_per_magnetic_atom": 41}]}, "structure": {"cell": {"a": 12.101, "b": 3.723, "c": 6.45, "beta": 99.22}, "sites": [["Cr", "2a", 0, 0, 0], ["Sb", "2d", 0, 0.5, 0.5], ["Se", "4i", 0.1285, 0, 0.3509], ["Se", "4i", 0.3808, 0, 0.1168]], "relaxed_in": "r²SCAN+rVV10", "starting_structure": "a calculated one from the Alexandria database"}, "ground_state": {"method": "r²SCAN+rVV10", "program": "dft", "energy_above_hull_meV_per_atom": 18}, "notes_on_the_results": {"notes": ["By their coarse meshes of k-points, the list's energies can be several meV off.", "The magnetic order is undecided, since the lowest states are too close to rank with confidence. One of them has a net moment of 2.8 μB per formula unit, and the values are for another. Spins are parallel out to 6.33 Å, and opposed in half of the Cr–Cr pairs at 6.45 Å and in 1/3 at 7.45 Å. The spins form (001) layers 6.4 Å apart, two up and two down.", "This is the lowest state found from 13 collinear starts. The list's distances and energies, per Cr, are from rougher runs with fewer k-points, on the structure relaxed from parallel spins. With the two compared states relaxed and with the full k-points, this state lies 1.0 meV per Cr below parallel spins. The list leaves out further states, from +19.9 up."]}}